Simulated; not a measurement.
{"formula": "Fr2TlNbO4", "space_group": "I-4", "property": "refractive index and optical absorption", "method": {"name": "r²SCAN by independent particles, moved to HSE06's gap, without excitons, local fields, phonons or spin–orbit coupling", "program": "dft", "known_error": "In our tests on 54 crystals with direct gaps over 1.2 eV, it missed the refractive index measured below the gap by 3% on average, while Abbe numbers were about a quarter too high, and absorption near the edge was often only half the measured."}, "notes": ["If p, d or f levels of Tl form a band edge, spin–orbit coupling mixes them, which can brighten a weak or forbidden transition, though not one that parity forbids, and can shrink the spread between polarisations.", "The onsets share the error of HSE06's gap. In our tests on 25 oxides of early transition metals to which it gave 2 to 4 eV, HSE06 missed the measured gap, mostly an edge of absorption, by 0.4 eV on average, and was usually too wide.", "Coordinates of k are in the reciprocal axes of the conventional cell.", "The remaining notes are on the crystal's structure and ground state.", "Nearly all the compounds of Fr from which the hull is built are copies of like elements' compounds, so a missing competing phase is likelier than usual.", "The gap in r²SCAN is typically 20 to 30% too narrow, by our tests.", "With spin–orbit coupling a gap in r²SCAN is usually too narrow, so it needn't be nearer the real one than the gap without."], "caution": "Some of these results are doubtful; see the notes after them.", "values": {"refractive_index_at_long_wavelengths": 1.91, "electronic_permittivity": 3.66, "refractive_index_at_589_nm": 1.97, "birefringence_at_long_wavelengths": 0.004, "birefringence_at_589_nm": 0.007, "abbe_number": 23, "onset_of_direct_absorption_at_1_per_μm_eV": 3.67, "onset_above_band_gap_eV": 0.19, "onset_of_direct_absorption_at_10_per_μm_eV": 4.02, "direct_absorption_at_589_nm_per_μm": 0, "efficiency_of_an_ideal_solar_cell_0.5_μm_thick_by_direct_absorption_percent": 0.6}, "structure": {"cell": {"a": 7.002, "c": 8.201}, "sites": [["Fr", "2a", 0, 0, 0], ["Fr", "2c", 0, 0.5, 0.25], ["Tl", "2b", 0, 0, 0.5], ["Nb", "2d", 0, 0.5, 0.75], ["O", "8g", 0.1328, 0.327, 0.6208]], "relaxed_in": "r²SCAN", "starting_structure": "a guess, made by putting other elements into another crystal's structure, with its cell estimated from like compounds, by learned potentials and a fit to DFT's volumes"}, "ground_state": {"method": "r²SCAN", "program": "dft", "energy_above_hull_meV_per_atom": 46, "magnetic_order": "none"}, "notes_on_the_results": {"notes": ["Every transition is moved up by 0.64 eV, which makes the least direct gap 3.66 eV, as in HSE06. The band gap in HSE06 is 3.49 eV, and without phonons nothing is absorbed between the two.", "The transition across r²SCAN's least direct gap, at a point near k = (0, 0, 0.44), is weak: its Kane energy 2|p|²/m is 0.66 eV, as a mean over polarisations (0.00 across c and 2.0 along c). The first transition at that point whose mean Kane energy is 1 eV or more lies 2.83 eV higher.", "Some polarisation reaches 1 per μm at 3.66 eV, and at 4.00 eV all of them do, a spread of 0.34 eV. By axis, it is first reached at 4.00 eV across c and 3.66 eV along c.", "Up to 11 eV, the mean ε₂, smoothed by 0.1 eV, has peaks of 0.97 at 4.1 eV, 2.8 at 5.2 eV, 5.2 at 7.0 eV and 4.3 at 8.2 eV.", "Spin–orbit coupling, which is left out, narrows the least direct gap by 0.10 eV, and may move the onsets by as much."]}, "run_times": {"this_property": ["HSE06 single point with band energies (8 atoms, 4×4×4 k-mesh, bands at 2 k-points): 20 s on 16 vCPUs (Intel Xeon).", "r²SCAN single point with independent-particle optics, 2 runs (8 atoms, 96 k-points): 40 s (1 k-point for the optics, 22 empty bands) and 7.4 min (43 empty bands, k·p interpolation between the k-points) on 4 vCPUs (Intel Xeon).", "Together these used 37 vCPU-minutes."]}}